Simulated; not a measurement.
{"formula": "CsBi2", "space_group": "Fd-3m", "property": "relaxed structure and ground state", "method": {"name": "vdW-DF2", "program": "VASP 6.6.1", "in_general": "The crystal is relaxed with density functional theory in VASP, a plane-wave PAW code, using vdW-DF2, a nonlocal van der Waals functional, with spin. DFT starts from a learned potential's guess (PET-MAD or PET-OMat) where that lies near the starting structure, and from the starting structure too where the guess goes far. A few collinear magnetic orders are tried wherever a moment survives, and the relaxation keeps the starting symmetry unless such an order lowers it. All this is at 0 K, for perfectly ordered crystals, without zero-point energy, spin–orbit coupling or a Hubbard U. VASP gives the energies, forces and stresses, and our own optimiser moves the atoms and the cell, with the stress corrected for the finite cutoff."}, "structure": {"origin_choice": 2, "cell": {"a": 10.169}, "sites": [["Cs", "8a", 0.125, 0.125, 0.125], ["Bi", "16d", 0.5, 0.5, 0.5]], "relaxed_in": "vdW-DF2", "starting_structure": "a calculated one from the Materials Project", "before_relaxation": {"space_group": "Fd-3m", "origin_choice": 2, "cell": {"a": 9.759}, "sites": [["Cs", "8a", 0.125, 0.125, 0.125], ["Bi", "16d", 0.5, 0.5, 0.5]]}}, "values": {"volume_Å3_per_atom": 43.82, "density_g_per_cm3": 6.96, "formation_energy_eV_per_atom": -0.34, "band_gap_eV": 0.0, "magnetic_order": "none"}, "notes_on_the_results": {"notes": ["Relaxed CsBi₂: space group Fd-3m, 6 atoms in the primitive cell, 43.82 Å³ per atom, 6.96 g/cm³", "Neighbours: Cs has 12 Bi at 4.22 Å and 4 Cs at 4.40 Å. Bi has 6 Bi at 3.60 Å and 6 Cs at 4.22 Å.", "Formation energy: −0.340 eV per atom, from bcc Cs (space group Im-3m) and rhombohedral Bi (space group R-3m).", "The final k-mesh (8×8×8) was chosen by PBEsol single points in another DFT code, our DFT code, as the coarsest of those tried that came within 3 meV per atom and 0.03 GPa of a run with 21,952 points. A metal's energy can swing from one mesh to the next, so the next finer ones needn't come as near.", "Magnetism: no moments survive from a start with parallel spins.", "Band gap (vdW-DF2): none, so it is a metal. The density of states at the Fermi level, averaged over about 0.1 eV, is 0.56 per eV per atom. It comes from the bands on a denser k-mesh, of about 3,000 points, which leaves it uncertain by about 5%."]}, "run_times": {"this_calculation": ["The learned potential PET-OMat, finite-difference Hessian to precondition DFT's relaxation, 2 runs (6 atoms): 7 to 8 s each on 4 vCPUs (AMD EPYC).", "Our DFT code, PBEsol single point, 5 runs (6 atoms): from 4 s (6×6×6 k-mesh) to 2.4 min (28×28×28 k-mesh) on 4 vCPUs (Intel Xeon), summing to 2.7 min."]}}